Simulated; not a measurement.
{"series": "Y adatoms on metals' fcc (110) faces", "what_changes": "the substrate's metal", "about": "These values are gathered from the members' own records, and the series may have further members that aren't given here. A pair of members is compared in the methods that have both. The methods disagree on it if two put it in opposite orders, each by more than any stated margin, and it's otherwise too close to tell if one is within that margin. Signs are counted likewise. A percentage is null where the mean size is within the margin. Agreement between methods doesn't show that they're right.", "quantities": [{"quantity": "barrier for hopping, in the easiest direction, in eV", "methods_and_checks": ["Plane-wave PAW in the DFT code. Sites and paths were searched on a learned potential that was corrected to each member's first method, and were converged in every semilocal one, while any hybrid's values are single points. A barrier for hopping is the highest saddle on the lowest route that was found from the adatom's lowest site to a copy of it, less that site's energy. On flat faces, mostly of metals, r²SCAN+rVV10's barriers have a median error of 26% against 87 measurements, which misses our mark of 20%."], "members": [{"member": "Al(110)", "note": "Its own record lists a doubt, and the adatom is only metastable on the surface. A rearranged structure has an adsorption energy of -5.65 eV in r²SCAN+rVV10.", "r²SCAN+rVV10": 0.338}, {"member": "Cu(110)", "r²SCAN+rVV10": 0.041, "PBEsol": 0.025, "RPBE": 0.03}, {"member": "Rh(110)", "note": "Its own record lists a doubt.", "PBEsol": 0.098, "r²SCAN+rVV10": 0.063, "RPBE": 0.088}, {"member": "Ag(110)", "note": "Its own record lists a doubt, and the adatom is only metastable on the surface. A rearranged structure has an adsorption energy of -4.64 eV in r²SCAN+rVV10.", "r²SCAN+rVV10": 0.05, "PBEsol": 0.067, "RPBE": 0.171}, {"member": "Ir(110)", "note": "Its own record lists a doubt.", "PBEsol": 0.259, "r²SCAN+rVV10": 0.248, "RPBE": 0.239}], "agreement": {"margin": 0.02, "all methods": {"on_each_member's_sign": {"agree": 4, "disagree": 0}, "on_each_pair's_order": {"agree": 4, "disagree": 1, "too_close_to_tell": 1}}, "PBEsol against r²SCAN+rVV10": {"on_each_member's_sign": {"agree": 4, "disagree": 0}, "on_each_pair's_order": {"agree": 4, "disagree": 0, "too_close_to_tell": 2}, "mean_difference": 0.0118, "mean_absolute_difference_as_percent_of_the_mean_size": 19.7, "mean_absolute_difference_in_changes_between_members_as_percent_of_their_mean_size": 25.1}, "RPBE against r²SCAN+rVV10": {"on_each_member's_sign": {"agree": 4, "disagree": 0}, "on_each_pair's_order": {"agree": 4, "disagree": 0, "too_close_to_tell": 2}, "mean_difference": 0.0315, "mean_absolute_difference_as_percent_of_the_mean_size": 41.3, "mean_absolute_difference_in_changes_between_members_as_percent_of_their_mean_size": 67.8}}}, {"quantity": "barrier for hopping, in any other direction, in eV", "methods_and_checks": ["Plane-wave PAW in the DFT code. Sites and paths were searched on a learned potential that was corrected to each member's first method, and were converged in every semilocal one, while any hybrid's values are single points. A barrier for hopping is the highest saddle on the lowest route that was found from the adatom's lowest site to a copy of it, less that site's energy. On flat faces, mostly of metals, r²SCAN+rVV10's barriers have a median error of 26% against 87 measurements, which misses our mark of 20%."], "members": [{"member": "Al(110)", "note": "Its own record lists a doubt, and the adatom is only metastable on the surface. A rearranged structure has an adsorption energy of -5.65 eV in r²SCAN+rVV10.", "r²SCAN+rVV10": 1.738, "PBEsol": 1.647, "RPBE": 1.51}, {"member": "Cu(110)", "r²SCAN+rVV10": 1.445, "PBEsol": 1.46, "RPBE": 1.322}, {"member": "Rh(110)", "note": "Its own record lists a doubt.", "PBEsol": 1.253, "r²SCAN+rVV10": 1.191, "RPBE": 1.112}, {"member": "Ag(110)", "note": "Its own record lists a doubt, and the adatom is only metastable on the surface. A rearranged structure has an adsorption energy of -4.64 eV in r²SCAN+rVV10.", "r²SCAN+rVV10": 1.395, "PBEsol": 1.466, "RPBE": 1.421}, {"member": "Ir(110)", "note": "Its own record lists a doubt.", "PBEsol": 1.443, "r²SCAN+rVV10": 1.439, "RPBE": 1.282}], "agreement": {"margin": 0.02, "all methods": {"on_each_member's_sign": {"agree": 5, "disagree": 0}, "on_each_pair's_order": {"agree": 7, "disagree": 2, "too_close_to_tell": 1}}, "PBEsol against r²SCAN+rVV10": {"on_each_member's_sign": {"agree": 5, "disagree": 0}, "on_each_pair's_order": {"agree": 7, "disagree": 1, "too_close_to_tell": 2}, "mean_difference": 0.0122, "mean_absolute_difference_as_percent_of_the_mean_size": 3.4, "mean_absolute_difference_in_changes_between_members_as_percent_of_their_mean_size": 33.4}, "RPBE against r²SCAN+rVV10": {"on_each_member's_sign": {"agree": 5, "disagree": 0}, "on_each_pair's_order": {"agree": 7, "disagree": 2, "too_close_to_tell": 1}, "mean_difference": -0.112, "mean_absolute_difference_as_percent_of_the_mean_size": 8.5, "mean_absolute_difference_in_changes_between_members_as_percent_of_their_mean_size": 51.2}}}, {"quantity": "barrier for exchange with a surface atom, in eV", "methods_and_checks": ["Plane-wave PAW in the DFT code. Sites and paths were searched on a learned potential that was corrected to each member's first method, and were converged in every semilocal one, while any hybrid's values are single points. In an exchange the adatom takes a surface atom's place, and that atom becomes the adatom. On flat faces, mostly of metals, r²SCAN+rVV10's barriers have a median error of 26% against 87 measurements, which misses our mark of 20%."], "members": [{"member": "Al(110)", "note": "Its own record lists a doubt, and the adatom is only metastable on the surface. A rearranged structure has an adsorption energy of -5.65 eV in r²SCAN+rVV10.", "r²SCAN+rVV10": 0.244, "PBEsol": 0.158, "RPBE": 0.174}, {"member": "Cu(110)", "r²SCAN+rVV10": 0.118, "PBEsol": 0.113, "RPBE": 0.051}, {"member": "Rh(110)", "note": "Its own record lists a doubt.", "PBEsol": 0.662, "r²SCAN+rVV10": 0.498, "RPBE": 0.536}, {"member": "Ag(110)", "note": "Its own record lists a doubt, and the adatom is only metastable on the surface. A rearranged structure has an adsorption energy of -4.64 eV in r²SCAN+rVV10.", "r²SCAN+rVV10": 0.027, "PBEsol": 0.052, "RPBE": 0.0}, {"member": "Ir(110)", "note": "Its own record lists a doubt.", "PBEsol": 1.087, "r²SCAN+rVV10": 1.014, "RPBE": 0.946}], "agreement": {"margin": 0.02, "all methods": {"on_each_member's_sign": {"agree": 4, "disagree": 0, "too_close_to_tell": 1}, "on_each_pair's_order": {"agree": 10, "disagree": 0}}, "PBEsol against r²SCAN+rVV10": {"on_each_member's_sign": {"agree": 5, "disagree": 0}, "on_each_pair's_order": {"agree": 10, "disagree": 0}, "mean_difference": 0.0342, "mean_absolute_difference_as_percent_of_the_mean_size": 18.6, "mean_absolute_difference_in_changes_between_members_as_percent_of_their_mean_size": 24.6}, "RPBE against r²SCAN+rVV10": {"on_each_member's_sign": {"agree": 4, "disagree": 0, "too_close_to_tell": 1}, "on_each_pair's_order": {"agree": 10, "disagree": 0}, "mean_difference": -0.0388, "mean_absolute_difference_as_percent_of_the_mean_size": 14.2, "mean_absolute_difference_in_changes_between_members_as_percent_of_their_mean_size": 10.9}}}, {"quantity": "adsorption energy, in eV", "methods_and_checks": ["Plane-wave PAW in the DFT code. Sites and paths were searched on a learned potential that was corrected to each member's first method, and were converged in every semilocal one, while any hybrid's values are single points. An adsorption energy is from the clean slab and the free atom, and is negative where the atom binds. Against 26 measured adsorption energies of metal atoms, nearly all on metals, r²SCAN+rVV10's median error is 26% (0.53 eV; always guessing the measured median gives 15%), and it binds too strongly in 21. That misses our mark of 10%."], "members": [{"member": "Al(110)", "note": "Its own record lists a doubt, and the adatom is only metastable on the surface. A rearranged structure has an adsorption energy of -5.65 eV in r²SCAN+rVV10.", "r²SCAN+rVV10": -4.631, "PBEsol": -4.858, "RPBE": -4.109}, {"member": "Cu(110)", "r²SCAN+rVV10": -4.775, "PBEsol": -5.06, "RPBE": -3.935}, {"member": "Rh(110)", "note": "Its own record lists a doubt.", "PBEsol": -7.206, "r²SCAN+rVV10": -6.859, "RPBE": -6.025}, {"member": "Ag(110)", "note": "Its own record lists a doubt, and the adatom is only metastable on the surface. A rearranged structure has an adsorption energy of -4.64 eV in r²SCAN+rVV10.", "r²SCAN+rVV10": -3.938, "PBEsol": -4.381, "RPBE": -3.333}, {"member": "Ir(110)", "note": "Its own record lists a doubt.", "PBEsol": -7.667, "r²SCAN+rVV10": -7.535, "RPBE": -6.515}], "agreement": {"margin": 0.02, "all methods": {"on_each_member's_sign": {"agree": 5, "disagree": 0}, "on_each_pair's_order": {"agree": 9, "disagree": 1}}, "PBEsol against r²SCAN+rVV10": {"on_each_member's_sign": {"agree": 5, "disagree": 0}, "on_each_pair's_order": {"agree": 10, "disagree": 0}, "mean_difference": -0.287, "mean_absolute_difference_as_percent_of_the_mean_size": 5.2, "mean_absolute_difference_in_changes_between_members_as_percent_of_their_mean_size": 7.9}, "RPBE against r²SCAN+rVV10": {"on_each_member's_sign": {"agree": 5, "disagree": 0}, "on_each_pair's_order": {"agree": 9, "disagree": 1}, "mean_difference": 0.764, "mean_absolute_difference_as_percent_of_the_mean_size": 13.8, "mean_absolute_difference_in_changes_between_members_as_percent_of_their_mean_size": 13.1}}}]}